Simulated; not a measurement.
{"formula": "Zr2Cr4Si5", "space_group": "Ibam", "property": "a calculation that gave no result", "of": {"calculation": "magnetocrystalline anisotropy", "settings": {"functional": "r2SCAN", "self-consistent": false}}, "method": {"name": "magnetocrystalline anisotropy, for the crystal as relaxed in r²SCAN", "program": "dft"}, "notes": ["The remaining notes are on the crystal's structure and ground state.", "r²SCAN puts the magnetic metals Cr, Fe and Co too low in energy beside many of their compounds, so one that has been made can seem unstable, most of all where that element is among its competing phases.", "r²SCAN can give a metal moments that are too large, or that the real one lacks, and can choose the wrong order."], "caution": "The crystal's structure or ground state is in some doubt; see the notes after the results.", "structure": {"cell": {"a": 7.671, "b": 16.182, "c": 4.983}, "sites": [["Zr", "8j", 0.1226, 0.1416, 0], ["Cr", "8g", 0, 0.3098, 0.25], ["Cr", "8j", 0.2456, 0.4391, 0], ["Si", "4a", 0, 0, 0.25], ["Si", "8j", 0.0744, 0.5633, 0], ["Si", "8j", 0.2062, 0.7882, 0]], "relaxed_in": "r²SCAN", "starting_structure": "a measured one from the Crystallography Open Database"}, "ground_state": {"method": "r²SCAN", "program": "dft", "energy_above_hull_meV_per_atom": 18, "magnetic_order": "antiferromagnetic"}, "notes_on_the_results": {"notes": ["The anisotropy is not settled, since the spins' response to spin–orbit coupling comes out unstable. An unstable response may be the method's fault, or the calculated collinear order may be no minimum.", "The remaining notes are on the crystal's structure and ground state.", "In its magnetic order, a distortion shifts atoms by up to 0.03 Å, which is averaged out in the structure that is given."]}, "run_times": {"this_calculation": ["r²SCAN single point with force-theorem magnetic anisotropy, stopped by an error, 3 runs (22 atoms, 135 k-points, spin-polarised): 2.9 to 5.8 min each on 16 vCPUs (AMD EPYC), summing to 12 min."]}}